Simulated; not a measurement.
{"formula": "CrNi2", "space_group": "Cmcm", "property": "magnetic ground state among collinear orders", "method": {"name": "r²SCAN", "program": "dft", "known_error": "On metals of V to Ni other than oxides and halides in our tests, it told rightly whether a magnet has a net moment or is an antiferromagnet in 82 of 96, made strong magnets' net moments 14% too large on average, and gave moments to 13 of 22 that have no magnetic order. Its competing phases and elements may have used any of our builds. Put on one zero, their energies agreed within 0.13 meV per atom in nine of ten, but about one magnetic run in fifty ended in another state."}, "notes": ["The moments are spins alone, and a site's is that within a sphere whose radius is about 0.4 of its atom's shortest bond.", "A label such as Ni2 counts that element's sites, in the structure's order.", "r²SCAN puts the magnetic metals Cr, Fe and Co too low in energy beside many of their compounds, so one that has been made can seem unstable, most of all where that element is among its competing phases.", "Plain r²SCAN's moments in the antiferromagnetic metals that we tested were about right where the measured ones are large, but 1 to 2 μB too high where those are about 2 μB or less. Plain r²SCAN also gives moments, small or large, to many metals that have no magnetic order."], "caution": "Some of these results are doubtful; see the notes after them.", "values": {"magnetic_order": "antiferromagnetic", "kind_of_order_is_decided_in_this_method": true, "net_moment_μB_per_formula_unit": 0.0, "site_moments_μB": {"Cr": [2.34, -2.34], "Ni2": [0.1, -0.1]}, "list_of_orders": [{"order": "the ground state's order (spins opposed in all of the Cr–Cr pairs at 2.49 Å, none at 3.62 Å and half at 4.31 Å)", "energy_meV_per_magnetic_atom": -309}, {"order": "spins opposed in all of the Cr–Cr pairs at 2.49 Å, half at 3.62 Å and half at 4.31 Å", "energy_meV_per_magnetic_atom": -286}, {"order": "spins opposed in all of the Cr–Cr pairs at 2.49 Å, all at 3.62 Å and half at 4.31 Å", "energy_meV_per_magnetic_atom": -249}, {"order": "spins opposed in none of the Cr–Cr pairs at 2.49 Å, all at 3.62 Å and all at 4.31 Å", "energy_meV_per_magnetic_atom": -58}, {"order": "parallel spins (0.3 μB on Cr)", "energy_meV_per_magnetic_atom": 0}]}, "structure": {"cell": {"a": 2.491, "b": 13.167, "c": 4.059}, "sites": [["Cr", "4c", 0, 0.1138, 0.25], ["Ni", "4c", 0, 0.4477, 0.25], ["Ni", "4c", 0, 0.78, 0.25]], "relaxed_in": "r²SCAN", "starting_structure": "a calculated one from the Alexandria database"}, "ground_state": {"method": "r²SCAN", "program": "dft", "energy_above_hull_meV_per_atom": 38}, "notes_on_the_results": {"notes": ["By their coarse meshes of k-points, the list's energies can be several meV off.", "Another structure of this formula, one from the Materials Project in space group Immm, lies 26 meV per atom below the crystal.", "Spins are opposed in all of the Cr–Cr pairs at 2.49 Å. The spins form alternating (110) layers, 2.4 Å apart.", "This is the lowest state found from 24 collinear starts. The list's distances and energies, per Cr, are from rougher runs with fewer k-points, on one structure close to the final one. With the two compared states relaxed and with the full k-points, this state lies 253 meV per Cr below parallel spins. The list leaves out further states, from −42 up.", "In its magnetic order, a distortion shifts atoms by up to 0.01 Å, which is averaged out in the structure that is given."]}}